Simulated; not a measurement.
{"formula": "CrRhIr3", "space_group": "Cm", "property": "Mössbauer parameters", "of": {"nucleus": "193Ir"}, "method": {"name": "r²SCAN", "program": "dft", "known_error": "These runs use the DFT code's usual PAW data, as the ground state did."}, "notes": ["The hyperfine field rests on the calculated magnetic order, leaves out its orbital and dipolar parts, which can be as large, and isn't given as a value. It has hardly been tested at this nucleus, and may be several times off.", "Spin–orbit coupling is left out, which can move the gradients at and beside Ir. In our tests it moved some heavy elements' by next to nothing, and Bi's in Bi₂Se₃ by over half.", "The gradients are those of the magnetic state, whose order, uneven filling of the orbitals or slight distortion can give a site a gradient or an asymmetry that the structure's symmetry forbids.", "The remaining notes are on the crystal's structure and ground state.", "r²SCAN puts the magnetic metals Cr, Fe and Co too low in energy beside many of their compounds, so one that has been made can seem unstable, most of all where that element is among its competing phases.", "r²SCAN can give a metal moments that are too large, or that the real one lacks, and can choose the wrong order."], "structure": {"cell": {"a": 13.724, "b": 3.82, "c": 5.382, "beta": 100.99}, "sites": [["Cr", "2a", 0, 0, 0], ["Cr", "2a", 0.4006, 0, 0.6931], ["Rh", "2a", 0.5991, 0, 0.7985], ["Rh", "2a", 0.8006, 0, 0.3972], ["Ir", "2a", 0.1991, 0, 0.0969], ["Ir", "2a", 0.2029, 0, 0.5984], ["Ir", "2a", 0.4028, 0, 0.193], ["Ir", "2a", 0.6, 0, 0.2946], ["Ir", "2a", 0.8034, 0, 0.895], ["Ir", "2a", 1.0005, 0, 0.4994]], "relaxed_in": "r²SCAN", "starting_structure": "a calculated one from the Alexandria database"}, "values": {"sites": {"Ir1": {"isomer_shift_mm_per_s": 0.46, "quadrupole_splitting_mm_per_s": -0.46, "Vzz_1e21_V_per_m2": -2.78, "asymmetry": 0.63, "Vzz_axis": "at 48° to its shortest bond (to Ir)", "contact_hyperfine_field_T": null}, "Ir2": {"isomer_shift_mm_per_s": 0.47, "quadrupole_splitting_mm_per_s": 0.57, "Vzz_1e21_V_per_m2": 3.4, "asymmetry": 0.75, "Vzz_axis": "along b", "contact_hyperfine_field_T": null}, "Ir3": {"isomer_shift_mm_per_s": 0.69, "quadrupole_splitting_mm_per_s": 0.8, "Vzz_1e21_V_per_m2": 4.99, "asymmetry": 0.51, "Vzz_axis": "at 38° to its shortest bond (to Ir)", "contact_hyperfine_field_T": null}, "Ir4": {"isomer_shift_mm_per_s": 0.56, "quadrupole_splitting_mm_per_s": -0.48, "Vzz_1e21_V_per_m2": -3.11, "asymmetry": 0.02, "Vzz_axis": "at 37° to its shortest bond (to Ir)", "contact_hyperfine_field_T": null}, "Ir5": {"isomer_shift_mm_per_s": 0.63, "quadrupole_splitting_mm_per_s": 0.74, "Vzz_1e21_V_per_m2": 4.65, "asymmetry": 0.45, "Vzz_axis": "at 42° to its shortest bond (to Cr)", "contact_hyperfine_field_T": null}, "Ir6": {"isomer_shift_mm_per_s": 0.68, "quadrupole_splitting_mm_per_s": -0.67, "Vzz_1e21_V_per_m2": -3.98, "asymmetry": 0.74, "Vzz_axis": "along b", "contact_hyperfine_field_T": null}}, "mean_isomer_shift_mm_per_s": 0.58}, "ground_state": {"method": "r²SCAN", "program": "dft", "energy_above_hull_meV_per_atom": 66, "magnetic_order": "ferrimagnetic"}, "notes_on_the_results": {"notes": ["The parameters are for atoms at rest. Velocities are for the γ ray of 73 keV. The splitting has the sign of eQVzz, for the ground level's tabulated quadrupole moment Q of +751 mb (Stone, IAEA, INDC(NDS)-0833, 2021). A site's number counts its element's sites in the structure's order.", "At Ir1 the calculation gives a contact hyperfine field of size 13.8 T.", "At Ir2 the calculation gives a contact hyperfine field of size 14.8 T.", "At Ir3 the calculation gives a contact hyperfine field of size 0.6 T.", "At Ir4 the calculation gives a contact hyperfine field of size 27.3 T.", "At Ir5 the calculation gives a contact hyperfine field of size 14.6 T.", "At Ir6 the calculation gives a contact hyperfine field of size 2.4 T.", "By Löwdin's projections in the DFT code, Ir3's d orbitals hold 7.89 electrons, and dxy + dx²−y² − (dxz + dyz)/2 − dz² is −0.02, with z along the axis of Vzz; Ir5's d orbitals hold 7.89 electrons, and dxy + dx²−y² − (dxz + dyz)/2 − dz² is −0.05, with z along the axis of Vzz; Ir6's d orbitals hold 7.91 electrons, and dxy + dx²−y² − (dxz + dyz)/2 − dz² is +0.01, with z along the axis of Vzz. These counts move charge from anions to cations, so they compare only between sites with like neighbours, and to about 0.03 electron. A positive imbalance makes Vzz more positive, but uneven p orbitals, which aren't counted, often outweigh it.", "The isomer shift is against Ir metal, from the density at the nucleus by a straight line that is fitted to the measured shifts of 7 sites. So few sites make the known error itself unsure, and five of them are complex ions, which we calculated in salts of our own choice."]}, "run_times": {"this_property": ["r²SCAN single point with electric field gradients (10 atoms, 3,240 k-points, spin-polarised): 3.6 min on 16 vCPUs (Intel Xeon).", "r²SCAN single point with electric field gradients on a coarser k-mesh as a check (10 atoms, 1,500 k-points, spin-polarised): 1.9 min on 16 vCPUs (Intel Xeon).", "r²SCAN single point (10 atoms, 756 k-points, spin-polarised): 3.4 min on 16 vCPUs (Intel Xeon).", "Together these used 2.4 vCPU-hours."]}}